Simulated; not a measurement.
{"formula": "Ba3BiN", "space_group": "Pm-3m", "property": "band gap", "method": {"name": "HSE06, without phonons or spin–orbit coupling, but for the values that name the coupling", "program": "dft", "known_error": "In our tests on 27 semiconductors to which it gave under 1 eV, HSE06 missed the measured gap by 0.2 eV on average."}, "notes": ["The change that spin–orbit coupling makes to the gap is from HSE06 made self-consistent with it.", "In our tests on 16 gaps under 4 eV, HSE06 with the coupling was 0.2 eV narrower than measured on average, and it can be 1 eV narrower in an ionic crystal."], "caution": "Some of these results are doubtful; see the notes after them.", "structure": {"cell": {"a": 5.511}, "sites": [["Ba", "3c", 0, 0.5, 0.5], ["Bi", "1a", 0, 0, 0], ["N", "1b", 0.5, 0.5, 0.5]], "relaxed_in": "r²SCAN+rVV10", "starting_structure": "a calculated one from the Materials Project"}, "values": {"band_gap_eV": 0.51, "gap_type": "direct", "valence_top_at": "Γ", "conduction_bottom_at": "Γ", "least_direct_gap_eV": 0.51, "band_gap_with_spin_orbit_eV": 0.38, "least_direct_gap_with_spin_orbit_eV": 0.38}, "ground_state": {"method": "r²SCAN+rVV10", "program": "dft", "energy_above_hull_meV_per_atom": 62, "band_gap_eV": 0.07, "band_gap_with_spin_orbit_eV": 0.0, "magnetic_order": "none"}, "notes_on_the_results": {"notes": ["In so narrow a gap the coupling may have inverted the bands, which this calculation doesn't check.", "The remaining notes are on the crystal's structure and ground state.", "The crystal lies 62 meV per atom above another structure of this formula, one from the Materials Project in space group P6_3/mmc."]}, "run_times": {"this_property": ["HSE06 single point with band energies, 2 runs (5 atoms, 5×5×5 k-mesh): 11 s (bands at 1 k-point) and 15 s (bands at 3 k-points) on 16 vCPUs (AMD EPYC).", "HSE06+SOC single point (5 atoms, 5×5×5 k-mesh): 47 s on 16 vCPUs (AMD EPYC).", "HSE06+SOC single point with band energies, 3 runs (5 atoms, 5×5×5 k-mesh, bands at 3 k-points): 74 to 90 s each on 16 vCPUs (AMD EPYC), summing to 4.1 min.", "Together these used 85 vCPU-minutes."]}}